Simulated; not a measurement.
{"formula": "Yb3Ga5O12", "space_group": "Ia-3d", "property": "magnetic ground state among collinear orders", "method": {"name": "r²SCAN", "program": "dft", "known_error": "On compounds of Ce, Yb and the actinides in our tests, it told rightly whether a magnet has a net moment or is an antiferromagnet in 29 of 41, and gave moments to 30 of 43 that have no magnetic order. Its competing phases and elements may have used any of our builds. Put on one zero, their energies agreed within 0.13 meV per atom in nine of ten, but about one magnetic run in fifty ended in another state."}, "notes": ["The moments are spins alone, and a site's is that within a sphere whose radius is about 0.4 of its atom's shortest bond.", "The values with spin–orbit coupling rest on a further run, with no atom moved and the spins started along c. All the others leave it out.", "r²SCAN binds trivalent Yb too weakly, by about 0.6 eV for each Yb atom beyond its usual error, and divalent YbCl₂ by 0.4, in our tests against measurement. It also puts Yb's filled 4f levels too high, which narrows the gap of a compound of divalent Yb or closes it.", "Beside the open 4f shell of trivalent Ce, Eu or Yb, the gap in r²SCAN usually opens at the 4f levels, and was 4 to 8 times too narrow in our tests on five oxides.", "With spin–orbit coupling a gap in r²SCAN is usually too narrow, so it needn't be nearer the real one than the gap without."], "caution": "Some of these results are doubtful; see the notes after them.", "structure": {"cell": {"a": 12.192}, "sites": [["Yb", "24c", 0.125, 0, 0.25], ["Ga", "16a", 0, 0, 0], ["Ga", "24d", 0.375, 0, 0.25], ["O", "96h", 0.0269, 0.0567, 0.6503]], "relaxed_in": "r²SCAN", "starting_structure": "a calculated one from the Materials Project"}, "values": {"magnetic_order": "antiferromagnetic", "kind_of_order_is_decided_in_this_method": false, "net_moment_μB_per_formula_unit": 0.0, "site_moments_μB": {"Yb": [0.92, -0.92]}, "with_spin_orbit": {"sizes_of_spin_moments_μB": {"Yb": 0.85}}, "without_it_on_the_same_k_points": {"sizes_of_spin_moments_μB": {"Yb": 0.92}}, "list_of_orders": [{"order": "the ground state's order (spins opposed in half of the Yb–Yb pairs at 3.73 Å, half at 5.70 Å and none at 6.10 Å)", "energy_meV_per_magnetic_atom": -0.2}, {"order": "spins opposed in 2/3 of the Yb–Yb pairs at 3.73 Å, 1/3 at 5.70 Å and 2/3 at 6.10 Å", "energy_meV_per_magnetic_atom": -0.2}, {"order": "spins opposed in 2/3 of the Yb–Yb pairs at 3.73 Å, 1/3 at 5.70 Å and all at 6.10 Å", "energy_meV_per_magnetic_atom": -0.2}, {"order": "spins opposed in none of the Yb–Yb pairs at 3.73 Å, all at 5.70 Å and all at 6.10 Å", "energy_meV_per_magnetic_atom": -0.2}, {"order": "parallel spins", "energy_meV_per_magnetic_atom": 0}]}, "ground_state": {"method": "r²SCAN", "program": "dft", "energy_above_hull_meV_per_atom": 0}, "notes_on_the_results": {"notes": ["By their coarse meshes of k-points, the list's energies can be several meV off.", "The lowest orders that were compared lie within 1 meV per magnetic atom of each other, so in this method the crystal would order only below about 10 K, if at all, unless other pairs of spins couple more strongly.", "The magnetic order is undecided, since the lowest states are too close to rank with confidence. One of them has a net moment of 1.0 μB per formula unit, and the values are for another. Spins are opposed in half of the Yb–Yb pairs at 3.73 Å. The spins form alternating (111) layers, 1.8 Å apart.", "This is the lowest state found from 23 collinear starts. The list's distances and energies, per Yb, are from rougher runs with fewer k-points, on the structure relaxed from parallel spins. With the full k-points, and relaxed only where that promised a gain, this state lies 0.2 meV per Yb below parallel spins. Relaxing this order promised next to no gain, so its structure is the one to which the parallel start relaxed. The gap depends on the order: in r²SCAN and on the same k-points, another state, with a net moment of 1.0 μB per formula unit, has a gap that is 0.05 eV narrower. In the rougher runs, an opposed order at −0.2 meV per Yb has a gap in r²SCAN that is 0.13 eV wider than parallel spins'. The list leaves out further states, from −0.1 up.", "The ground state's band edges weren't searched for again with spin–orbit coupling, so its gap with that may be too wide."]}}